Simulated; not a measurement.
{"formula": "Ca2TiSn2O8", "space_group": "C2/m", "property": "lattice thermal conductivity", "of": {"temperature_K": 600}, "method": {"name": "the phonons' Boltzmann equation with three-phonon, four-phonon and isotope scattering, and wave-like tunnelling between branches, on forces from r²SCAN", "program": "The DFT code, phono3py 4.13 and FourPhonon 1.3, with our own scripts for the force constants", "known_error": "In our test of r²SCAN near 300 K on 7 crystals with such strongly damped phonons, it was typically a factor of 1.4 from the measured value, and mostly too low."}, "notes": ["The crystal is taken as perfectly ordered, and any mixing of its elements on one kind of site, as in a solid solution, would usually lower the conductivity, and greatly if their masses differ widely.", "The conductivity is a mean over directions, for the perfect lattice as it is at 0 K, whether or not that survives to this temperature.", "The force constants were fitted to the forces in 108 randomly displaced supercells, with Born charges found by perturbation theory with r²SCAN.", "The strongest bonds set the cubic forces' share, which says little of a loosely held atom.", "The carriers' medians are weighted by the heat that each mode carries, and that of the free path needn't be the product of the other two. These medians follow whichever modes still carry the heat, so more scattering can raise them.", "Branches are counted from the lowest at each wavevector.", "The phonons' mesh has 630 wavevectors, and a listed mode's share of the heat is that of all its equivalent wavevectors together. The modes nearest Γ also stand for the longer waves that the mesh misses, so their shares, and those of the lowest frequencies, depend on the mesh.", "Tunnelling between branches is in the conductivity, and is left out of the shares of the heat and of the medians.", "Wavevectors q are in the reciprocal axes of the conventional cell.", "The values leave out spin–orbit coupling.", "The remaining notes are on the crystal's structure and ground state.", "In a wide-gap oxide of Ti, V, Nb, Ta, Mo or W, the gap in r²SCAN is typically 0 to 15% below the measured edge of absorption, by our tests."], "caution": "Some of these results are doubtful; see the notes after them.", "structure": {"cell": {"a": 11.23, "b": 6.349, "c": 5.152, "beta": 109.79}, "sites": [["Ca", "4i", 0.2783, 0, 0.8528], ["Ti", "2a", 0, 0, 0], ["Sn", "4h", 0, 0.2609, 0.5], ["O", "4i", 0.1, 0, 0.4041], ["O", "4i", 0.3892, 0, 0.5514], ["O", "8j", 0.1064, 0.2138, 0.9076]], "relaxed_in": "r²SCAN", "starting_structure": "a calculated one from the Open Quantum Materials Database"}, "values": {"conductivity_W_per_m_K": 3.6, "conductivity_by_axis_W_per_m_K": {"a": 2.8, "b": 4.3, "c": 3.8}, "principal_conductivities_W_per_m_K": [2.7, 3.8, 4.3], "isotopically_pure_conductivity_W_per_m_K": 3.6, "conductivity_in_100_nm_grains_W_per_m_K": 2.8, "conductivity_by_axis_within_one_100_nm_grain_W_per_m_K": {"a": 2.1, "b": 3.4, "c": 3.0}, "frequency_below_which_heat_is_carried_in_100_nm_grains_cm-1": {"50%": 74, "90%": 227}, "percent_of_heat_by_the_lowest_three_branches_in_100_nm_grains": 71, "lattice_thermal_diffusivity_mm2_per_s": 1.2, "isochoric_heat_capacity_MJ_per_m3_K": 2.9, "heat_carriers": {"median_free_path_nm": 23, "median_speed_km_per_s": 3.3, "median_lifetime_ps": 6.4, "percent_of_heat_capacity_that_carries_half_the_heat": 0.5}, "frequency_below_which_heat_is_carried_cm-1": {"50%": 62, "90%": 191}, "percent_of_heat_by_frequency_cm-1": {"0 to 50": 32, "50 to 100": 43, "100 to 150": 10, "150 to 200": 6, "200 to 250": 3, "250 to 300": 2, "over 300": 4}, "percent_of_heat_by_branch": {"1": 21, "2": 32, "3": 27, "4": 2, "5": 1, "6": 3, "7 to 39": 14}, "modes_that_carry_the_most_heat": [{"branch": 3, "at": "q = (0, 1/7, 0)", "equivalent_wavevectors": 2, "frequency_cm-1": 54, "speed_km_per_s": 7.1, "lifetime_ps": 16, "percent_of_heat": 4.1}, {"branch": 3, "at": "q = (1/5, 0, 0)", "equivalent_wavevectors": 2, "frequency_cm-1": 40, "speed_km_per_s": 6.1, "lifetime_ps": 21, "percent_of_heat": 3.0}, {"branch": 2, "at": "q = (0, 1/7, 0)", "equivalent_wavevectors": 2, "frequency_cm-1": 28, "speed_km_per_s": 3.7, "lifetime_ps": 38, "percent_of_heat": 2.7}, {"branch": 3, "at": "q = (0, 0, 1/9)", "equivalent_wavevectors": 2, "frequency_cm-1": 47, "speed_km_per_s": 6.3, "lifetime_ps": 14, "percent_of_heat": 2.6}, {"branch": 3, "at": "q = (1/5, 1/7, −1/9)", "equivalent_wavevectors": 4, "frequency_cm-1": 73, "speed_km_per_s": 6.3, "lifetime_ps": 8.0, "percent_of_heat": 2.6}, {"branch": 3, "at": "q = (1/5, 1/7, 0)", "equivalent_wavevectors": 4, "frequency_cm-1": 61, "speed_km_per_s": 6.4, "lifetime_ps": 7.7, "percent_of_heat": 2.5}, {"branch": 2, "at": "q = (1/5, 1/7, 0)", "equivalent_wavevectors": 4, "frequency_cm-1": 38, "speed_km_per_s": 3.9, "lifetime_ps": 20, "percent_of_heat": 2.5}, {"branch": 1, "at": "q = (1/5, 0, −1/9)", "equivalent_wavevectors": 2, "frequency_cm-1": 27, "speed_km_per_s": 3.4, "lifetime_ps": 45, "percent_of_heat": 2.4}], "heat_capacity_weighted_anharmonic_linewidth_percent_of_frequency": 5.2, "cubic_forces_at_classical_thermal_displacements_percent_of_harmonic": 22, "four_phonon_percent_of_heat_carrying_phonons_scattering": 9, "tunnelling_percent_of_conductivity": 17}, "ground_state": {"method": "r²SCAN", "program": "dft", "energy_above_hull_meV_per_atom": 63, "magnetic_order": "none"}, "notes_on_the_results": {"notes": ["The direction of the lowest principal value lies 2° from the normal to b and c.", "The conductivity would be 8% higher without four-phonon scattering, and unchanged in the relaxation-time approximation.", "Our own correction for the longest sound waves, which phono3py's mesh samples poorly, gives 14% of the conductivity.", "The grains' walls are taken to scatter every phonon. The conductivity in grains includes 0.61 W/(m K) of tunnelling, which was calculated again with the walls' scattering added to the modes' widths. The values by axis within one grain include tunnelling.", "Tunnelling isn't calculated again for the mean values without four-phonon scattering and with one isotope of each element, but is held at 0.61 W/(m K).", "By the fitted force constants, the lowest optical mode at Γ is 121 cm⁻¹, with 82% of its kinetic energy on Sn; and the lowest mode of the waves that double the cell, at the zone-boundary point q = (1, 0, 0), is 60 cm⁻¹, moving the atoms mostly along c, with 58% of its kinetic energy on Sn, 23% on O and 13% on Ti. A mode can be low because its atoms are heavy, so these shares needn't show which atom is held most loosely.", "At 600 K its phonons are strongly damped. Heat then also shifts their frequencies, which is left out, and can change the value by a third or more.", "A separate calculation of its harmonic spectrum, by frozen waves, found no imaginary mode at its own wavevectors."]}, "run_times": {"this_property": ["Drawing of randomly displaced supercells: 3 s on 4 vCPUs (Intel Xeon).", "r²SCAN single point, 62 runs: from 10 s (39 atoms, 4 k-points) to 25 s (65 atoms, 4 k-points) on 4 vCPUs (AMD EPYC), summing to 18 min.", "r²SCAN single point, 50 runs: from 8 s (52 atoms, 2×2×2 k-mesh) to 17 s (65 atoms, 12 k-points) on 16 vCPUs (AMD EPYC), summing to 8.6 min.", "r²SCAN DFPT permittivity and Born charges with their ground state (13 atoms, 60 k-points, further k-points of its own for the field's response): 14 s on 16 vCPUs (AMD EPYC).", "phono3py and FourPhonon, phonon Boltzmann transport with three-phonon scattering and randomly sampled four-phonon processes, after a fit of force constants to given forces (13 atoms, 630 three-phonon q-points): 6.1 min on 16 vCPUs (AMD EPYC).", "Together these used 5.2 vCPU-hours."]}}